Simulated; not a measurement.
{"formula": "V2NiPt6", "space_group": "Fmmm", "property": "orbital make-up of the electronic states", "method": {"name": "r²SCAN, with Löwdin's projections of the states", "program": "our DFT code", "known_error": "In our tests on 61 crystals, our DFT code and VASP agreed within 0.05 eV on a centre and 1 point on a share nine times in ten, but another choice of orbitals often changes a share by 10 to 60% of itself, and typically moves a centre by 0.1 eV, or by 0.3 for an early metal's d and 0.7 for a metal's p."}, "notes": ["Our DFT code projects the states on free atoms' orbitals, made orthogonal by Löwdin's method, and our own script averages over energy, so counts and shares are approximate.", "A shell's centre is the mean energy of the middle 80% of its filled states, over all its element's atoms, and its marks are the means around their 10% and 90% points. Its count includes its share of the bonds, so a formally empty shell has one too.", "Energies are from the Fermi level, and states are counted down to −12 eV, or −17 for V 3d. A shell may have gaps between its marks, so its centre is a mean and needn't be a level. Weight in a distant band can pull a mark far out, and the centre too.", "Densities of states are of both spins, and are converged to about 5%, except beside narrow peaks and in dips. Those at the Fermi level are averaged over about 0.1 eV, so beside a steep edge they take in its tail.", "The rest of the states lies in shells that aren't named, such as most elements' outer s, or in no orbital, as between the atoms. Most metals' empty p shells aren't projected on, so their neighbours' counts and shares take in part of that weight.", "These states are calculated without spin–orbit coupling, which would split Pt 5d.", "The remaining notes are on the crystal's structure and ground state.", "r²SCAN can give a metal moments that are too large, or that the real one lacks, and can choose the wrong order."], "structure": {"cell": {"a": 3.861, "b": 11.489, "c": 11.605}, "sites": [["V", "8i", 0, 0, 0.3383], ["Ni", "4a", 0, 0, 0], ["Pt", "8h", 0, 0.3416, 0], ["Pt", "16m", 0, 0.1543, 0.1674]], "relaxed_in": "r²SCAN", "starting_structure": "a calculated one from the Alexandria database"}, "values": {"filled_shells": {"V 3d": {"electrons_per_atom": 3.8, "centre_eV": -2.63, "lower_mark_eV": -5.6, "upper_mark_eV": -0.4}, "Ni 3d": {"electrons_per_atom": 8.8, "centre_eV": -1.97, "lower_mark_eV": -4.3, "upper_mark_eV": -0.6}, "Pt 5d": {"electrons_per_atom": 8.9, "centre_eV": -3.86, "lower_mark_eV": -6.2, "upper_mark_eV": -1.4}}, "states_at_the_fermi_level_per_eV_per_atom": 0.67, "mean_states_per_eV_per_atom_in_ranges_from_the_fermi_level": {"−1.5 to 0 eV": 0.93, "−0.3 to 0 eV": 0.69, "0 to 0.3 eV": 0.69, "0 to 1.5 eV": 0.93}, "shares_at_the_fermi_level_percent": {"Pt 5d": 44, "V 3d": 29, "Ni 3d": 16, "the rest": 10}, "states_at_the_fermi_level_per_eV_per_atom_of_its_element": {"V 3d": 0.88, "Ni 3d": 0.96, "Pt 5d": 0.44}}, "ground_state": {"method": "r²SCAN", "program": "our DFT code", "energy_above_hull_meV_per_atom": 5, "magnetic_order": "ferromagnetic"}, "notes_on_the_results": {"notes": ["Within 1.5 eV of the Fermi level the density of states, per eV and atom and averaged over about 0.1 eV, is highest (1.59) at the lower end of that range. Within 1.5 eV of the Fermi level it is lowest (0.65) at +0.10 eV."]}, "run_times": {"this_property": ["Our DFT code, r²SCAN single point with density of states (9 atoms, 10×10×10 k-mesh, 19×19×19 k-mesh for the density of states, spin-polarised): 2.7 min on 16 vCPUs (AMD EPYC)."]}}